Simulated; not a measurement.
{"formula": "MgAg2Zn4", "space_group": "Cm", "property": "electric field gradients and quadrupole couplings", "method": {"name": "r²SCAN", "program": "dft", "known_error": "In our tests on 74 crystals, 83 quadrupole couplings of various elements lay typically 10% from the measured ones, and within 25% four times in five, though small ones can be far off."}, "notes": ["The gradients are for atoms at rest. Vzz is the tensor's principal value of largest size. A coupling is the size of eQVzz/h, for the isotope's tabulated quadrupole moment Q (Stone, IAEA, INDC(NDS)-0833, 2021). A site's number counts its element's sites in the structure's order."], "caution": "Some of these results are doubtful; see the notes after them.", "structure": {"cell": {"a": 13.508, "b": 5.638, "c": 6.612, "beta": 117.39}, "sites": [["Mg", "2a", 0, 0, 0], ["Mg", "2a", 0.3005, 0, 0.7362], ["Ag", "2a", 0.068, 0, 0.4641], ["Ag", "2a", 0.339, 0, 0.1868], ["Ag", "2a", 0.5252, 0, 0.9904], ["Ag", "2a", 0.779, 0, 0.7015], ["Zn", "2a", 0.5591, 0, 0.4356], ["Zn", "2a", 0.8332, 0, 0.172], ["Zn", "4b", 0.1576, 0.249, 0.8669], ["Zn", "4b", 0.1964, 0.2458, 0.3061], ["Zn", "4b", 0.4285, 0.2548, 0.5778]], "relaxed_in": "r²SCAN", "starting_structure": "a calculated one from the Alexandria database"}, "values": {"sites": {"Mg1": {"Vzz_1e21_V_per_m2": 1.09, "asymmetry": 0.83, "isotope": "25Mg", "quadrupole_coupling_size_MHz": 5.27, "highest_NQR_line_MHz": 1.43}, "Mg2": {"Vzz_1e21_V_per_m2": -0.55, "asymmetry": 0.22, "isotope": "25Mg", "quadrupole_coupling_size_MHz": 2.65, "highest_NQR_line_MHz": 0.788}, "Ag1": {"Vzz_1e21_V_per_m2": -4.7, "asymmetry": 0.27}, "Ag2": {"Vzz_1e21_V_per_m2": 3.08, "asymmetry": 0.99}, "Ag3": {"Vzz_1e21_V_per_m2": 2.74, "asymmetry": 0.1}, "Ag4": {"Vzz_1e21_V_per_m2": -4.12, "asymmetry": 0.58}, "Zn1": {"Vzz_1e21_V_per_m2": -2.35, "asymmetry": 0.55, "Vzz_axis": "at 16° to its shortest bond (to Ag)", "isotope": "67Zn", "quadrupole_coupling_size_MHz": 6.93, "highest_NQR_line_MHz": 1.98}, "Zn2": {"Vzz_1e21_V_per_m2": 2.5, "asymmetry": 0.3, "Vzz_axis": "towards a neighbouring Mg", "isotope": "67Zn", "quadrupole_coupling_size_MHz": 7.36, "highest_NQR_line_MHz": 2.17}, "Zn3": {"Vzz_1e21_V_per_m2": -1.17, "asymmetry": 0.62, "Vzz_axis": "at 14° to its shortest bond (to Ag)", "isotope": "67Zn", "quadrupole_coupling_size_MHz": 3.45, "highest_NQR_line_MHz": 0.971}, "Zn4": {"Vzz_1e21_V_per_m2": 0.82, "asymmetry": 0.48, "Vzz_axis": "at 69° to its shortest bond (to Zn)", "isotope": "67Zn", "quadrupole_coupling_size_MHz": 2.41, "highest_NQR_line_MHz": 0.695}, "Zn5": {"Vzz_1e21_V_per_m2": -1.52, "asymmetry": 0.45, "Vzz_axis": "at 47° to its shortest bond (to Ag)", "isotope": "67Zn", "quadrupole_coupling_size_MHz": 4.49, "highest_NQR_line_MHz": 1.3}}}, "ground_state": {"method": "r²SCAN", "program": "dft", "energy_above_hull_meV_per_atom": 64, "magnetic_order": "none"}, "notes_on_the_results": {"notes": ["At Zn2, a coarser mesh of k-points changes the gradient by 6%.", "At Zn3, a coarser mesh of k-points changes the gradient by 9%.", "At Zn4, a coarser mesh of k-points changes the gradient by 11%.", "At Zn5, a coarser mesh of k-points changes the gradient by 9%.", "At Mg1, Mg2, Ag1, Ag2, Ag3 and Ag4, a coarser mesh of k-points may change the gradient by up to a quarter, or by 0.04 × 10²¹ V/m² where it is small.", "Where the asymmetry is near 1, Vzz's sign and axis say little.", "The remaining notes are on the crystal's structure and ground state.", "The crystal's relaxation began in space group P1 with 14 atoms in the primitive cell, and ended within 0.03 Å of the higher symmetry of space group Cm."]}, "run_times": {"this_property": ["r²SCAN single point with electric field gradients, 2 runs (14 atoms): 59 s (448 k-points) and 1.8 min (900 k-points) on 16 vCPUs (AMD EPYC)."]}}